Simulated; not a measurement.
{"formula": "Ba2SnTeS5", "space_group": "Cmc2_1", "property": "phonon spectrum", "method": {"name": "harmonic phonons by finite displacements in r²SCAN+rVV10", "program": "Our DFT code for the forces and phonopy 4.13 for the interpolation, with our own scripts for the force constants and sums", "known_error": "In our tests of r²SCAN, 11 of 136 crystals with a measured structure had an imaginary mode, and in 7 crystals whose lowest mode was at 20i to 73i cm⁻¹, VASP's lay within 9 cm⁻¹ of it."}, "notes": ["The force constants are from frozen waves at 6 distinct wavevectors, on a superlattice that is at least 9 Å across.", "The electrons are smeared by 0.15 eV, which weakens any anomaly that comes from the Fermi surface.", "The zone's boundary is listed only where a wave doubles the cell.", "In a metal an imaginary mode can depend on the functional: in our test on a compound without moments, one of about 70i cm⁻¹ in r²SCAN was a real 75 in PBEsol.", "The k-points can move a metal's low modes far: in our tests a denser mesh raised one by half in one metal, and made a large imaginary one real in another.", "The dispersion's lines are in the reciprocal axes of the conventional cell, and run from Γ up to the wave that doubles the primitive cell. A point with * is interpolated, which is least sure for the lowest branches, and can make a real mode imaginary. On a superlattice under 10 Å across, a low mode with * can be off by half or more, as one was in our test of HfVGe.", "A negative frequency is an imaginary one.", "Wavevectors q are in the reciprocal axes of the conventional cell. After ≡ comes the shortest equivalent one.", "The values leave out spin–orbit coupling."], "caution": "Some of these results are doubtful; see the notes after them.", "structure": {"cell": {"a": 4.601, "b": 17.375, "c": 12.555}, "sites": [["Ba", "4a", 0, 0.1064, 0], ["Ba", "4a", 0, 0.1376, 0.3642], ["Sn", "4a", 0, 0.4448, 0.2589], ["Te", "4a", 0, 0.2159, 0.6433], ["S", "4a", 0, 0.029, 0.6823], ["S", "4a", 0, 0.2893, 0.0509], ["S", "4a", 0, 0.3208, 0.3507], ["S", "4a", 0, 0.3524, 0.6783], ["S", "4a", 0, 0.481, 0.9249]], "relaxed_in": "r²SCAN+rVV10", "starting_structure": "a calculated one from the Alexandria database"}, "values": {"has_imaginary_modes": true, "most_imaginary_frequency_cm-1": -77, "most_imaginary_at": "q = (1, 0, 0) ≡ (0, 1, 0)", "highest_frequency_cm-1": 332, "optical_frequencies_at_gamma_cm-1": [-76, -67, 39, 41, 45, 46, 57, 59, 59, 61, 63, 68, 69, 74, 77, 80, 82, 82, 83, 94, 97, 102, 107, 138, 140, 143, 145, 152, 152, 159, 165, 173, 173, 178, 179, 192, 194, 203, 216, 228, 238, 244, 247, 265, 265, 309, 309, 321, 323, 327, 330], "frequencies_at_zone_boundary_cm-1": {"q = (1, 0, 0) ≡ (0, 1, 0)": [-77, -67, 33, 33, 37, 41, 42, 46, 50, 50, 57, 65, 66, 68, 69, 71, 72, 77, 80, 81, 81, 81, 86, 95, 101, 104, 138, 138, 144, 146, 152, 153, 157, 159, 173, 173, 178, 179, 195, 199, 209, 215, 230, 231, 244, 255, 265, 265, 315, 317, 317, 319, 330, 332], "q = (1, 0, 1/2) ≡ (0, 1, 1/2)": [-73, -73, 30, 30, 41, 41, 50, 50, 51, 51, 59, 59, 64, 64, 71, 71, 75, 75, 80, 80, 81, 81, 88, 88, 104, 104, 138, 138, 145, 145, 153, 153, 158, 158, 173, 173, 178, 178, 198, 198, 211, 211, 231, 231, 250, 250, 265, 265, 316, 316, 318, 318, 331, 331], "q = (0, 0, 1/2)": [-72, -72, 24, 24, 28, 28, 34, 34, 54, 54, 61, 61, 62, 62, 68, 68, 74, 74, 80, 80, 82, 82, 96, 96, 105, 105, 139, 139, 144, 144, 151, 151, 163, 163, 173, 173, 178, 178, 193, 193, 209, 209, 234, 234, 246, 246, 265, 265, 309, 309, 321, 321, 329, 329], "q = (1/2, 1/2, 0)": [-26, 9, 11, 16, 42, 54, 57, 59, 60, 65, 69, 69, 70, 75, 75, 82, 87, 88, 102, 104, 106, 110, 114, 119, 124, 126, 129, 132, 148, 151, 153, 155, 159, 161, 168, 169, 196, 197, 199, 200, 203, 207, 208, 209, 210, 215, 236, 237, 308, 309, 320, 320, 323, 325], "q = (1/2, 1/2, 1/2)": [-19, -19, 13, 13, 51, 51, 59, 59, 61, 61, 69, 69, 72, 72, 78, 78, 87, 87, 102, 102, 110, 110, 116, 116, 126, 126, 130, 130, 149, 149, 154, 154, 160, 160, 169, 169, 197, 197, 198, 198, 205, 205, 209, 209, 213, 213, 236, 236, 309, 309, 320, 320, 324, 324]}, "dispersion_cm-1": {"(ζ, 0, 0)": {"ζ = 0": [-76, -67, 0, 0, 0, 39, 41, 45, 46, 57, 59, 59, 61, 63, 68, 69, 74, 77, 80, 82, 82, 83, 94, 97, 102, 107, 138, 140, 143, 145, 152, 152, 159, 165, 173, 173, 178, 179, 192, 194, 203, 216, 228, 238, 244, 247, 265, 265, 309, 309, 321, 323, 327, 330], "ζ = 1/2*": [-26, 4, 13, 16, 42, 54, 58, 59, 61, 65, 68, 70, 73, 74, 76, 76, 88, 90, 102, 105, 106, 110, 114, 118, 124, 127, 128, 132, 149, 150, 154, 156, 158, 160, 169, 170, 196, 197, 198, 200, 205, 206, 208, 209, 210, 215, 236, 237, 308, 309, 320, 320, 323, 325], "ζ = 1": [-77, -67, 33, 33, 37, 41, 42, 46, 50, 50, 57, 65, 66, 68, 69, 71, 72, 77, 80, 81, 81, 81, 86, 95, 101, 104, 138, 138, 144, 146, 152, 153, 157, 159, 173, 173, 178, 179, 195, 199, 209, 215, 230, 231, 244, 255, 265, 265, 315, 317, 317, 319, 330, 332]}, "(0, ζ, 0)": {"ζ = 0": [-76, -67, 0, 0, 0, 39, 41, 45, 46, 57, 59, 59, 61, 63, 68, 69, 74, 77, 80, 82, 82, 83, 94, 97, 102, 107, 138, 140, 143, 145, 152, 152, 159, 165, 173, 173, 178, 179, 192, 194, 203, 216, 228, 238, 244, 247, 265, 265, 309, 309, 321, 323, 327, 330], "ζ = 1/2*": [-76, -67, 17, 21, 35, 41, 45, 45, 47, 52, 52, 61, 64, 67, 68, 71, 74, 76, 80, 81, 82, 83, 92, 97, 101, 104, 137, 140, 143, 145, 150, 155, 158, 161, 173, 173, 178, 179, 194, 197, 206, 215, 228, 234, 244, 251, 265, 265, 311, 312, 320, 322, 329, 331], "ζ = 1": [-77, -67, 33, 33, 37, 41, 42, 46, 50, 50, 57, 65, 66, 68, 69, 71, 72, 77, 80, 81, 81, 81, 86, 95, 101, 104, 138, 138, 144, 146, 152, 153, 157, 159, 173, 173, 178, 179, 195, 199, 209, 215, 230, 231, 244, 255, 265, 265, 315, 317, 317, 319, 330, 332]}, "(0, 0, ζ)": {"ζ = 0": [-76, -67, 0, 0, 0, 39, 41, 45, 46, 57, 59, 59, 61, 63, 68, 69, 74, 77, 80, 82, 82, 83, 94, 97, 102, 107, 138, 140, 143, 145, 152, 152, 159, 165, 173, 173, 178, 179, 192, 194, 203, 216, 228, 238, 244, 247, 265, 265, 309, 309, 321, 323, 327, 330], "ζ = 1/4*": [-75, -69, 13, 16, 18, 35, 38, 43, 47, 56, 60, 60, 61, 64, 68, 69, 72, 76, 81, 81, 82, 82, 96, 97, 103, 107, 138, 139, 143, 145, 151, 151, 160, 165, 173, 173, 178, 179, 192, 194, 205, 213, 230, 237, 245, 247, 265, 265, 309, 309, 321, 322, 328, 330], "ζ = 1/2": [-72, -72, 24, 24, 28, 28, 34, 34, 54, 54, 61, 61, 62, 62, 68, 68, 74, 74, 80, 80, 82, 82, 96, 96, 105, 105, 139, 139, 144, 144, 151, 151, 163, 163, 173, 173, 178, 178, 193, 193, 209, 209, 234, 234, 246, 246, 265, 265, 309, 309, 321, 321, 329, 329]}}, "density_of_states": {"bin_width_cm-1": 20, "percent_of_modes": [1, 4, 9, 13, 9, 7, 5, 11, 6, 6, 7, 5, 2, 1, 0, 5, 6], "percent_imaginary": 3.7}, "mean_frequency_cm-1": null, "zero_point_energy_meV_per_atom": null, "vibrational_entropy_J_per_K_mol_atoms": null, "isochoric_heat_capacity_J_per_K_mol_atoms": null}, "ground_state": {"method": "r²SCAN+rVV10", "program": "our DFT code", "energy_above_hull_meV_per_atom": 90, "magnetic_order": "none"}, "notes_on_the_results": {"notes": ["The imaginary modes weren't calculated again with more k-points, although too few can make one where the bands are steep.", "There are imaginary modes at 6 of the 6 wavevectors that were calculated. The lowest calculated mode is 77i cm⁻¹ at the zone-boundary point q = (1, 0, 0) ≡ (0, 1, 0). It has 73% of its kinetic energy on S and 19% on Te, and moves the atoms mostly along a. S moves furthest. So the crystal, as calculated, would distort at 0 K, unless zero-point motion prevents it. Heat can make such a structure stable, which harmonic phonons can't show.", "The sums over the modes don't count as values, since they need every mode to be real. With every imaginary mode, which is 3.7% of all, taken as a real one of the same size, the sums over the zone give a mean frequency of 146 cm⁻¹, a zero-point energy of 27.2 meV per atom, and at 298 K an entropy of 39.4 and a heat capacity of 23.6 J/(K·mol of atoms). The lowest gap in the spectrum runs from 265 to 307 cm⁻¹."]}, "run_times": {"this_property": ["Our DFT code, r²SCAN+rVV10 single point, 145 runs: from 12 s (18 atoms, 96 k-points) to 2.9 min (36 atoms, 48 k-points) on 16 vCPUs, summing to 85 min.", "phonopy, phonon spectrum and thermal properties from given force constants (18 atoms): 2 s on 4 vCPUs (Intel Xeon).", "phonopy, phonon density of states from given force constants (18 atoms): 2 s on 4 vCPUs (Intel Xeon).", "phonopy, phonon dispersion from given force constants (18 atoms): 1 s on 4 vCPUs (Intel Xeon).", "Together these used 23 vCPU-hours."]}}